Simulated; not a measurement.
{"formula": "PrZnPO", "space_group": "R-3m", "property": "orbital make-up of the electronic states", "method": {"name": "r²SCAN, with Löwdin's projections of the states", "program": "our DFT code", "known_error": "In our tests on 61 crystals, our DFT code and VASP agreed within 0.05 eV on a centre and 1 point on a share nine times in ten, but another choice of orbitals often changes a share by 10 to 60% of itself, and typically moves a centre by 0.1 eV, or by 0.3 for an early metal's d and 0.7 for a metal's p."}, "notes": ["Our DFT code projects the states on free atoms' orbitals, made orthogonal by Löwdin's method, and our own script averages over energy, so counts and shares are approximate.", "A shell's centre is the mean energy of the middle 80% of its filled states, over all its element's atoms, and its marks are the means around their 10% and 90% points. Its count includes its share of the bonds, so a formally empty shell has one too.", "What a shell has below the lowest energy that is counted, as in the 2s bands of N, O and F, is left out, so its count can be short.", "In our tests against measurement (in arXiv:1505.05245 and arXiv:2007.11150), r²SCAN put the d states of Zn and Cd 1.6 to 3.2 eV too high.", "Energies are from the valence-band top, and states are counted down to −12 eV, or −17 for Zn 3d. A shell may have gaps between its marks, so its centre is a mean and needn't be a level. Weight in a distant band can pull a mark far out, and the centre too.", "The shares of the highest filled and the lowest empty state are means over any states that are degenerate with them. Those within 0.3 eV can differ, since a flatter band nearby can outweigh that state.", "The rest of the states lies in shells that aren't named, such as most elements' outer s, or in no orbital, as between the atoms. At the lowest empty state it is so large that the named shells are a poor description. Most metals' empty p shells aren't projected on, so their neighbours' counts and shares take in part of that weight.", "The d shell of Pr is wide enough to take in part of the neighbours' states, so its weight in the filled states can be too high.", "The remaining notes are on the crystal's structure and ground state.", "Pr is calculated as trivalent, with its 4f electrons held in the core, so their moment and levels are left out. Its PAW file is pslibrary's, regenerated with an added f projector that was set by agreement with VASP.", "Pr's filled 4f level can really lie above the anions' bands, and narrow the gap greatly.", "The gap in r²SCAN is typically 20 to 30% too narrow, by our tests."], "caution": "The crystal's structure or ground state is in some doubt; see the notes after the results.", "values": {"filled_shells": {"Pr 5d": {"electrons_per_atom": 1.5, "centre_eV": -4.15, "lower_mark_eV": -6.9, "upper_mark_eV": -1.8}, "Zn 3d": {"electrons_per_atom": 10.0, "centre_eV": -7.21, "lower_mark_eV": -7.5, "upper_mark_eV": -6.7}, "P 3p": {"electrons_per_atom": 4.5, "centre_eV": -2.7, "lower_mark_eV": -5.9, "upper_mark_eV": -1.0}, "O 2p": {"electrons_per_atom": 4.8, "centre_eV": -3.98, "lower_mark_eV": -4.8, "upper_mark_eV": -2.9}}, "shares_within_0.3_eV_of_the_valence_band_top_percent": {"P 3p": 83, "Pr 5d": 5, "Zn 3d": 5, "O 2p": 3, "the rest": 3}, "shares_within_0.3_eV_of_the_conduction_band_bottom_percent": {"Pr 5d": 64, "O 2p": 8, "P 3p": 4, "the rest": 23}, "shares_of_the_highest_filled_state_percent": {"P 3p": 86, "Zn 3d": 5, "O 2p": 4, "Pr 5d": 3, "the rest": 2}, "shares_of_the_lowest_empty_state_percent": {"Pr 5d": 13, "P 3p": 5, "O 2p": 2, "Zn 3d": 1, "the rest": 80}}, "structure": {"cell": {"a": 4.004, "c": 31.35}, "sites": [["Pr", "6c", 0, 0, 0.1182], ["Zn", "6c", 0, 0, 0.304], ["P", "6c", 0, 0, 0.3847], ["O", "6c", 0, 0, 0.195]], "relaxed_in": "r²SCAN", "starting_structure": "a calculated one from the Materials Project"}, "ground_state": {"method": "r²SCAN", "program": "our DFT code", "energy_above_hull_meV_per_atom": 0, "magnetic_order_without_4f_moments": "none"}, "notes_on_the_results": {"notes": ["The remaining notes are on the crystal's structure and ground state.", "Learned potentials relaxed some other structures of this formula and put them higher, and DFT didn't calculate them, so one may still be lower."]}, "run_times": {"this_property": ["Our DFT code, r²SCAN single point with density of states (8 atoms, 7×7×7 k-mesh, 16×16×16 k-mesh for the density of states): 30 s on 16 vCPUs (Intel Xeon)."]}}